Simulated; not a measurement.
{"formula": "CmIrH6", "space_group": "R-3m", "property": "relaxed structure and formation energy", "method": {"name": "r²SCAN", "program": "dft", "known_error": "On compounds of Pa to Cm in our tests, with or without rVV10, it missed over 50 measured formation enthalpies by 0.07 to 0.08 eV per atom and 147 volumes by 2.2% on average."}, "notes": ["DFT took every step of the relaxation. No distortion of lower symmetry was looked for, except any that an order of spins or orbitals brings, so the crystal may be unstable against one.", "The values with spin–orbit coupling rest on a further run, with no atom moved and the spins started along c. All the others leave it out. With Pa to Cm we haven't tested the coupling's effect on the formation energy against measurement, and it can differ much between functionals and between programs.", "The hull is built from a list of measured and predicted phases of these elements, in the same method. Most of those were relaxed by a learned potential and then loosely by DFT, which in a few left the potential's cell as it was.", "In our tests the cohesive energies of 22 transition metals missed by 0.4 eV per atom on average, and a compound carries its elements' errors in proportion.", "In our tests the cohesive energies of Th to Cm missed by up to 1 eV per atom.", "The density takes Cm's mass number as 247.", "The formation energy leaves out zero-point energy, which matters with so much hydrogen.", "Our list of phases has no other structure of this formula, so none was compared.", "Nearly all the compounds of Cm from which the hull is built are copies of like elements' compounds, so a missing competing phase is likelier than usual.", "Curium has no stable isotope, so this crystal is radioactive.", "Its gap is called direct or indirect in the zone of the magnetic cell, which is twice as large as the crystal's primitive cell and folds its bands.", "The gap in r²SCAN is typically 20 to 30% too narrow, by our tests.", "With spin–orbit coupling a gap in r²SCAN is usually too narrow, so it needn't be nearer the real one than the gap without.", "r²SCAN can choose the wrong magnetic order, or give one to a crystal that really has none."], "structure": {"cell": {"a": 4.536, "c": 11.808}, "sites": [["Cm", "3a", 0, 0, 0], ["Ir", "3b", 0, 0, 0.5], ["H", "18h", 0.1585, 0.8415, 0.244]], "relaxed_in": "r²SCAN", "before_relaxation": {"source": "a guess, made by putting other elements into another crystal's structure, with its cell estimated from like compounds, by learned potentials and a fit to DFT's volumes", "space_group": "R-3m", "cell": {"a": 4.506, "c": 11.979}, "sites": [["Cm", "3a", 0, 0, 0], ["Ir", "3b", 0, 0, 0.5], ["H", "18h", 0.157, 0.843, 0.2446]]}}, "values": {"formation_energy_eV_per_atom": -0.503, "energy_above_hull_meV_per_atom": 0, "cohesive_energy_eV_per_atom": 3.62, "band_gap_eV": 2.25, "gap_is_direct": false, "least_direct_gap_eV": 2.55, "density_g_per_cm3": 10.54, "volume_Å3_per_atom": 8.77, "magnetic_order": "antiferromagnetic", "kind_of_order_is_decided_in_this_method": true, "net_moment_μB_per_formula_unit": 0.0, "formation_energy_with_spin_orbit_eV_per_atom": -0.493, "band_gap_with_spin_orbit_eV": 2.03, "dimensions_of_bonding": 3, "is_polar": false, "nearest_neighbours_Å": {"Ir–H": 1.65, "Cm–H": 2.5}, "neighbours": {"Cm": "12 H at 2.50 Å", "Ir": "6 H at 1.65 Å [IrH₆ octahedron]", "H": "1 Ir at 1.65 Å and 2 Cm at 2.50 Å"}, "shortest_distances_of_other_pairs_Å": {"Cm–Ir": 3.28}, "lowest_mixture_of_other_formulas": [{"formula": "CmIrH5", "space_group": "Immm", "share_of_atoms": 0.875, "formation_energy_eV_per_atom": -0.507, "structure_is_by_analogy": true}, {"formula": "H2", "share_of_atoms": 0.125}], "energy_above_that_mixture_meV_per_atom": -60}, "notes_on_the_results": {"notes": ["Through its 12 H, Cm shares edges with 6 Cm and 6 Ir. Through its 6 H, Ir shares edges with 6 Cm.", "The formation energy is relative to antiferromagnetic distorted double hcp Cm, fcc Ir and H₂ molecules.", "The relaxed crystal is itself among the listed phases, one built by analogy with a form of SmIrH₆."]}, "run_times": {"relaxation_and_ground_state": ["r²SCAN single point, 8 runs (spin-polarised): from 7 s (8 atoms, 5×5×5 k-mesh) to 30 s (8 atoms, 8×8×8 k-mesh) on 4 vCPUs (Intel Xeon), summing to 2.1 min.", "r²SCAN single point (16 atoms, 256 k-points, spin-polarised): 14 s on 16 vCPUs (Intel Xeon).", "r²SCAN relaxation (8 atoms, 5×5×5 k-mesh, spin-polarised, 6 steps): 54 s on 4 vCPUs (Intel Xeon).", "r²SCAN single point with band energies, 3 runs (16 atoms, 256 k-points, spin-polarised): from 13 s (bands at 144 k-points) to 16 s (bands at 11 k-points) on 16 vCPUs, summing to 44 s.", "r²SCAN single point with band energies (16 atoms, 48 k-points, bands at 14 k-points, spin-polarised): 15 s on 4 vCPUs (Intel Xeon).", "r²SCAN+SOC single point with band energies, 2 runs (16 atoms, 48 k-points): 30 s (bands at 14 k-points) and 91 s (with a search for the band edges over many further k-points) on 16 vCPUs.", "Together these used 61 vCPU-minutes."]}}